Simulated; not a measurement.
{"material": "amorphous B₇₅N₁₅Si₁₀ at 2.677 g/cm³", "nominal_atomic_percent": {"B": 75.0, "N": 15.0, "Si": 10.0}, "how_its_cells_were_made": "Learned potentials (NEPs) cooled 6 melts of about 100 atoms (starting temperature 3200 to 3800 K) at 7 to 33 K/ps, at the stated density. Of several coolings of each, the amorphous one of lowest energy was annealed by the learned potential PET-MAD. The amorphous ones were 6 from NEP89. VASP, in r²SCAN+rVV10 without spin, then relaxed each glass's atoms at 0 K. Springs hindered gas molecules from forming while it was hot. The density is an input. So fast a quench leaves far more dangling bonds than a real film has, and the composition may really crystallise or unmix.", "cell": "Number 1 of 6. One cell's values scatter about the glass's.", "atoms_in_the_cell": {"B": 75, "N": 15, "Si": 10}, "structure": {"method": "A learned potential's quench, last relaxed in r²SCAN+rVV10 by our DFT code.", "cubic_cell_side_angstrom": 9.312, "positions_angstrom": {"B": [[7.77, 2.61, 3.32], [1.13, 8.35, 4.89], [1.2, 3.24, 2.31], [1.98, 7.5, 3.54], [8.33, 1.33, 1.99], [4.7, 5.85, 7.7], [4.55, 0.44, 4.21], [4.45, 9.05, 1.74], [4.75, 3.06, 2.76], [6.93, 4.5, 6.43], [5.04, 1.56, 1.65], [1.79, 3.9, 3.78], [4.5, 6.66, 3.41], [8.79, 8.14, 5.6], [6.87, 5.22, 1.2], [8.24, 6.21, 0.55], [6.27, 3.84, 0.08], [2.6, 5.37, 2.83], [4.21, 5.67, 2.12], [3.65, 8.66, 7.97], [6.41, 5.98, 7.39], [4.82, 3.18, 1.01], [8.26, 1.24, 6.75], [5.44, 3.53, 6.26], [8.75, 2.98, 1.95], [3.86, 5.85, 6.14], [1.02, 6.38, 2.55], [0.41, 1.73, 8.55], [1.38, 6.69, 5.15], [2.11, 1.51, 2.07], [2.72, 2.63, 3.09], [7.09, 6.85, 8.67], [3.28, 8.72, 3.19], [0.61, 6.54, 0.89], [5.25, 6.9, 6.34], [7.61, 4.23, 2.59], [3.1, 4.97, 1.0], [1.44, 5.07, 1.45], [1.46, 9.2, 3.39], [8.97, 0.08, 3.01], [1.01, 9.06, 7.19], [7.35, 9.27, 4.96], [4.89, 8.25, 3.21], [6.1, 8.43, 2.02], [0.49, 3.72, 0.79], [3.35, 0.84, 1.11], [2.25, 3.05, 6.04], [9.13, 0.21, 4.72], [8.09, 4.21, 0.84], [5.52, 4.48, 2.04], [6.84, 7.07, 1.14], [4.3, 4.42, 5.22], [4.73, 8.52, 6.66], [6.66, 0.77, 2.16], [6.61, 8.41, 9.02], [6.21, 9.24, 3.7], [5.76, 1.7, 3.29], [5.75, 4.42, 7.83], [1.9, 5.93, 9.28], [2.87, 7.87, 6.68], [4.11, 4.35, 6.97], [5.25, 9.15, 8.29], [0.73, 0.54, 1.81], [6.28, 3.51, 3.55], [3.93, 8.73, 0.22], [0.56, 9.07, 0.36], [6.63, 6.05, 5.58], [5.01, 6.0, 4.85], [5.98, 4.5, 4.92], [2.82, 0.66, 8.7], [0.22, 4.68, 6.09], [5.79, 2.13, 0.08], [3.47, 3.92, 3.81], [8.1, 6.73, 5.14], [2.76, 1.03, 3.73]], "N": [[3.58, 3.7, 0.47], [7.06, 0.84, 6.07], [8.37, 1.59, 8.11], [0.1, 5.86, 5.16], [2.7, 3.77, 7.25], [0.08, 1.32, 5.77], [1.05, 2.85, 9.05], [1.99, 8.9, 6.07], [2.41, 6.47, 6.28], [1.19, 3.67, 5.19], [9.17, 8.28, 7.06], [5.36, 1.38, 8.2], [4.46, 0.49, 5.76], [1.28, 0.45, 8.47], [8.28, 3.89, 6.22]], "Si": [[5.6, 1.63, 6.52], [3.76, 6.69, 9.29], [1.58, 5.24, 7.49], [8.5, 7.53, 2.38], [8.59, 7.97, 8.62], [8.87, 2.8, 5.04], [2.76, 1.15, 5.64], [7.45, 0.97, 0.15], [8.72, 5.59, 3.52], [2.75, 2.71, 8.71]]}}, "density": {"method": "It's an input.", "g_per_cm3": 2.68}, "pressure": {"method": "The static pressure at that density, in r²SCAN+rVV10 by our DFT code.", "known_error": "It was within 1.5 GPa of VASP's in 19 films. It depends on the quench, and isn't a prediction of a deposited film's stress.", "gpa": 5.2}, "thermal_conductivity": {"method": "Calculated by the harmonic theory of Allen and Feldman, in r²SCAN+rVV10 without spin, by our plane-wave PAW DFT code. That relaxed the cell's atoms again at its volume, to 0.003 eV/Å, and found its force constants by perturbation theory, at 500 eV and the k-point (¼, ¼, ¼). They were interpolated to 4×4×4 wavevectors. The long-ranged forces of the Born charges are left out in this cell, and the levels there are smeared by 0.05 eV. A mode's diffusivity sums its couplings to the others by the heat flux, and we gave that sum's delta function a Gaussian's standard deviation of 2.1 meV, which is four spacings of the lower half of the modes. The modes have Bose–Einstein statistics, and the structure is frozen at every temperature. Anharmonicity, the long free paths of sound waves, any electrons' heat and a film's interfaces are left out.", "known_error": "It failed its check, and can read far too low. For 17 films of silicon nitride, silicon and carbon at room temperature, it gave a median 0.7 of the measured value, and 0.4 to 1.0 for eight in ten. It told them apart no better than one constant does. Hydrogenated silicon came out at a third of the measured value, and a bulk diamond-like carbon at under a tenth. Three carbon films read 0.8 to 1.5 at room temperature, and 0.4 to 0.9 at 100 K.", "cautions": ["Some of these results are doubtful; see the notes after them."], "at_300_k_w_per_m_k": 1.42, "along_x_y_and_z_at_300_k_w_per_m_k": [1.5, 1.31, 1.45], "by_temperature_w_per_m_k": {"100 K": 0.449, "150 K": 0.771, "200 K": 1.04, "250 K": 1.26, "300 K": 1.42, "400 K": 1.64, "500 K": 1.77, "600 K": 1.85}, "notes_on_the_results": {"cautions": ["In this cell, halving or doubling the Gaussian changes the value at 100 K by 25%.", "Its response to a field was very uneven, or off by over 10% by the program's estimate, so it was run again without the field."]}}, "run_times": ["r²SCAN+rVV10 relaxation, perturbation theory with a field and Allen–Feldman sums in our DFT code (100 atoms): 405 s on 16 vCPUs (AMD EPYC).", "r²SCAN+rVV10 relaxation, perturbation theory and Allen–Feldman sums in our DFT code (100 atoms): 379 s on 16 vCPUs (AMD EPYC)."]}